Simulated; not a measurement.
{"formula": "SrCrO4", "space_group": "I4_1/a", "property": "lattice thermal conductivity", "of": {"temperature_K": 300}, "method": {"name": "the phonons' Boltzmann equation with three-phonon, four-phonon and isotope scattering, and wave-like tunnelling between branches, on forces from r²SCAN", "program": "The DFT code, phono3py 4.13 and FourPhonon 1.3, with our own scripts for the force constants", "known_error": "In our test of r²SCAN near 300 K on 44 crystals that are bonded in three dimensions, it lay typically 13% above single crystals' measured values and 50% above polycrystals', and one in ten was off by a factor of 2."}, "notes": ["The crystal is taken as perfectly ordered, and any mixing of its elements on one kind of site, as in a solid solution, would usually lower the conductivity, and greatly if their masses differ widely.", "The conductivity is a mean over directions, for the perfect lattice as it is at 0 K, whether or not that survives to this temperature.", "The force constants were fitted to the forces in 118 randomly displaced supercells, with Born charges found by perturbation theory with r²SCAN.", "The strongest bonds set the cubic forces' share, which says little of a loosely held atom.", "The carriers' medians are weighted by the heat that each mode carries, and that of the free path needn't be the product of the other two. These medians follow whichever modes still carry the heat, so more scattering can raise them.", "Branches are counted from the lowest at each wavevector.", "The phonons' mesh has 810 wavevectors, and a listed mode's share of the heat is that of all its equivalent wavevectors together. The modes nearest Γ also stand for the longer waves that the mesh misses, so their shares, and those of the lowest frequencies, depend on the mesh.", "Tunnelling between branches is in the conductivity, and is left out of the shares of the heat and of the medians.", "The grains' walls are taken to scatter every phonon. The values by axis within one grain have the bulk crystal's tunnelling.", "Wavevectors q are in the reciprocal axes of the conventional cell.", "The remaining notes are on the crystal's structure and ground state.", "In a chromate or an alkali metal's vanadate, the gap in r²SCAN can be too wide, as four were by 15 to 23% in our tests."], "structure": {"origin_choice": 2, "cell": {"a": 5.189, "c": 12.325}, "sites": [["Sr", "4a", 0, 0.25, 0.125], ["Cr", "4b", 0, 0.25, 0.625], ["O", "16f", 0.1067, 0.0101, 0.6995]], "relaxed_in": "r²SCAN", "starting_structure": "a calculated one from the Open Quantum Materials Database"}, "values": {"conductivity_W_per_m_K": 2.7, "conductivity_by_axis_W_per_m_K": {"a": 2.9, "b": 2.9, "c": 2.1}, "isotopically_pure_conductivity_W_per_m_K": 2.7, "conductivity_in_100_nm_grains_W_per_m_K": 2.3, "conductivity_by_axis_within_one_100_nm_grain_W_per_m_K": {"a": 2.5, "b": 2.5, "c": 1.8}, "frequency_below_which_heat_is_carried_in_100_nm_grains_cm-1": {"50%": 77, "90%": 203}, "percent_of_heat_by_the_lowest_three_branches_in_100_nm_grains": 59, "lattice_thermal_diffusivity_mm2_per_s": 1.2, "isochoric_heat_capacity_MJ_per_m3_K": 2.22, "heat_carriers": {"median_free_path_nm": 7.8, "median_speed_km_per_s": 2.4, "median_lifetime_ps": 3.1, "percent_of_heat_capacity_that_carries_half_the_heat": 2.0}, "frequency_below_which_heat_is_carried_cm-1": {"50%": 68, "90%": 182}, "percent_of_heat_by_frequency_cm-1": {"0 to 50": 35, "50 to 100": 33, "100 to 150": 17, "150 to 200": 6, "200 to 250": 1, "250 to 300": 0, "300 to 350": 0, "350 to 400": 2, "400 to 450": 3, "over 450": 3}, "percent_of_heat_by_branch": {"1": 23, "2": 20, "3": 22, "4": 3, "5": 5, "6": 3, "7 to 36": 25}, "modes_that_carry_the_most_heat": [{"branch": 3, "at": "q = (1/9, 0, 0)", "equivalent_wavevectors": 4, "frequency_cm-1": 39, "speed_km_per_s": 5.6, "lifetime_ps": 13, "percent_of_heat": 4.2}, {"branch": 3, "at": "q = (1/9, 0, 1/5)", "equivalent_wavevectors": 8, "frequency_cm-1": 49, "speed_km_per_s": 5.3, "lifetime_ps": 8.0, "percent_of_heat": 3.8}, {"branch": 1, "at": "q = (1/9, 0, 0)", "equivalent_wavevectors": 4, "frequency_cm-1": 19, "speed_km_per_s": 3.9, "lifetime_ps": 17, "percent_of_heat": 2.7}, {"branch": 1, "at": "q = (1/9, 1/9, 0)", "equivalent_wavevectors": 4, "frequency_cm-1": 26, "speed_km_per_s": 3.9, "lifetime_ps": 19, "percent_of_heat": 2.4}, {"branch": 3, "at": "q = (0, 0, 1/5)", "equivalent_wavevectors": 2, "frequency_cm-1": 28, "speed_km_per_s": 5.2, "lifetime_ps": 20, "percent_of_heat": 2.0}, {"branch": 2, "at": "q = (1/9, 0, 1/5)", "equivalent_wavevectors": 8, "frequency_cm-1": 28, "speed_km_per_s": 3.2, "lifetime_ps": 11, "percent_of_heat": 1.8}, {"branch": 2, "at": "q = (1/9, 0, 0)", "equivalent_wavevectors": 4, "frequency_cm-1": 22, "speed_km_per_s": 3.0, "lifetime_ps": 18, "percent_of_heat": 1.8}, {"branch": 3, "at": "q = (1/9, 1/9, 1/5)", "equivalent_wavevectors": 8, "frequency_cm-1": 61, "speed_km_per_s": 4.9, "lifetime_ps": 4.9, "percent_of_heat": 1.7}], "heat_capacity_weighted_anharmonic_linewidth_percent_of_frequency": 2.5, "cubic_forces_at_classical_thermal_displacements_percent_of_harmonic": 14, "four_phonon_percent_of_heat_carrying_phonons_scattering": 13, "tunnelling_percent_of_conductivity": 12}, "ground_state": {"method": "r²SCAN", "program": "dft", "energy_above_hull_meV_per_atom": 14, "magnetic_order": "none"}, "notes_on_the_results": {"notes": ["The conductivity would be 22% higher without four-phonon scattering, and unchanged in the relaxation-time approximation.", "Our own correction for the longest sound waves, which phono3py's mesh samples poorly, gives 10% of the conductivity.", "Tunnelling isn't calculated again for the mean values without four-phonon scattering, with one isotope of each element and in grains, but is held at 0.31 W/(m K).", "By the fitted force constants, the lowest optical mode at Γ is 88 cm⁻¹, moving the atoms mostly perpendicular to c, with 53% of its kinetic energy on Sr, 36% on O and 11% on Cr; and the lowest mode of the waves that double the cell, at the zone-boundary point q = (0, 0, 1), is 60 cm⁻¹, moving the atoms mostly perpendicular to c, with 50% of its kinetic energy on Sr, 36% on O and 14% on Cr.", "A separate calculation of its harmonic spectrum, by frozen waves, found no imaginary mode at its own wavevectors.", "The remaining notes are on the crystal's structure and ground state.", "The crystal lies 14 meV per atom above another structure of this formula, a measured one (COD 9014695) in space group P2_1/c."]}, "run_times": {"this_property": ["Drawing of randomly displaced supercells: 2 s on 4 vCPUs (AMD EPYC).", "r²SCAN single point, 44 runs: from 10 s to 19 s (both of those: 60 atoms, 6 k-points) on 16 vCPUs (AMD EPYC), summing to 10 min.", "r²SCAN single point, 78 runs: from 14 s (36 atoms, 6 k-points) to 34 s (48 atoms, 2×2×2 k-mesh) on 4 vCPUs (AMD EPYC), summing to 31 min.", "r²SCAN DFPT permittivity and Born charges with their ground state (12 atoms, 128 k-points, further k-points of its own for the field's response): 9 s on 16 vCPUs (AMD EPYC).", "phono3py and FourPhonon, phonon Boltzmann transport with three-phonon scattering and randomly sampled four-phonon processes, after a fit of force constants to given forces (12 atoms, 810 three-phonon q-points): 4.1 min on 16 vCPUs (AMD EPYC).", "Together these used 5.9 vCPU-hours."]}}